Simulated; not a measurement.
{"formula": "BiIn4SnS8", "space_group": "R3m", "property": "orbital make-up of the electronic states", "method": {"name": "r²SCAN+rVV10, with Löwdin's projections of the states", "program": "our DFT code", "known_error": "In our tests on 61 crystals, our DFT code and VASP agreed within 0.05 eV on a centre and 1 point on a share nine times in ten, but another choice of orbitals often changes a share by 10 to 60% of itself, and typically moves a centre by 0.1 eV, or by 0.3 for an early metal's d and 0.7 for a metal's p."}, "notes": ["Our DFT code projects the states on free atoms' orbitals, made orthogonal by Löwdin's method, and our own script averages over energy, so counts and shares are approximate.", "A shell's centre is the mean energy of the middle 80% of its filled states, over all its element's atoms, and its marks are the means around their 10% and 90% points. Its count includes its share of the bonds, so a formally empty shell has one too.", "Energies are from the Fermi level, and states are counted down to −17 eV. A shell may have gaps between its marks, so its centre is a mean and needn't be a level. Weight in a distant band can pull a mark far out, and the centre too.", "Densities of states are of both spins, and are converged to about 5%, except beside narrow peaks and in dips. Those at the Fermi level are averaged over about 0.1 eV, so beside a steep edge they take in its tail.", "The rest of the states lies in shells that aren't named, such as most elements' outer s, or in no orbital, as between the atoms.", "These states are calculated without spin–orbit coupling, which would split Bi 6p, In 5p and Sn 5p."], "values": {"filled_shells": {"Bi 6s": {"electrons_per_atom": 2.0, "centre_eV": -11.34, "lower_mark_eV": -14.9, "upper_mark_eV": -4.4}, "Bi 6p": {"electrons_per_atom": 2.1, "centre_eV": null, "lower_mark_eV": null, "upper_mark_eV": -3.6}, "In 5s": {"electrons_per_atom": 1.0, "centre_eV": -6.95, "lower_mark_eV": -13.2, "upper_mark_eV": -2.3}, "In 5p": {"electrons_per_atom": 1.5, "centre_eV": null, "lower_mark_eV": null, "upper_mark_eV": -3.0}, "Sn 5s": {"electrons_per_atom": 1.8, "centre_eV": -6.16, "lower_mark_eV": -10.3, "upper_mark_eV": -0.9}, "Sn 5p": {"electrons_per_atom": 1.7, "centre_eV": null, "lower_mark_eV": null, "upper_mark_eV": -2.0}, "S 3p": {"electrons_per_atom": 4.6, "centre_eV": -3.93, "lower_mark_eV": -6.6, "upper_mark_eV": -2.2}}, "states_at_the_fermi_level_per_eV_per_atom": 0.17, "mean_states_per_eV_per_atom_in_ranges_from_the_fermi_level": {"−1.5 to 0 eV": 0.13, "−0.3 to 0 eV": 0.13, "0 to 0.3 eV": 0.21, "0 to 1.5 eV": 0.33}, "shares_at_the_fermi_level_percent": {"In 5s": 36, "S 3p": 33, "In 5p": 14, "Sn 5p": 5, "Bi 6p": 1, "the rest": 11}, "states_at_the_fermi_level_per_eV_per_atom_of_its_element": {"Bi 6s": 0.001, "Bi 6p": 0.014, "In 5s": 0.21, "In 5p": 0.082, "Sn 5s": 0.008, "Sn 5p": 0.12, "S 3p": 0.096}}, "structure": {"cell": {"a": 7.706, "c": 20.819}, "sites": [["Bi", "3a", 0, 0, 0], ["In", "3a", 0, 0, 0.3701], ["In", "9b", 0.1669, 0.8331, 0.8343], ["Sn", "3a", 0, 0, 0.632], ["S", "3a", 0, 0, 0.2348], ["S", "3a", 0, 0, 0.7742], ["S", "9b", 0.1579, 0.8421, 0.0918], ["S", "9b", 0.1752, 0.8248, 0.5743]], "relaxed_in": "r²SCAN+rVV10", "starting_structure": "a calculated one from the Alexandria database"}, "ground_state": {"method": "r²SCAN+rVV10", "program": "our DFT code", "energy_above_hull_meV_per_atom": 109, "magnetic_order": "none"}, "notes_on_the_results": {"notes": ["Part of Bi 6p lies far down, among the s bands, which pull its lower mark down to −12.2 eV, and can pull its centre too, which comes out at −5.37 eV, so neither is given as a value.", "Part of In 5p lies far down, among the s bands, which pull its lower mark down to −14.4 eV, and can pull its centre too, which comes out at −7.30 eV, so neither is given as a value.", "Part of Sn 5p lies far down, among the s bands, which pull its lower mark down to −13.1 eV, and can pull its centre too, which comes out at −5.05 eV, so neither is given as a value.", "Within 1.5 eV of the Fermi level the density of states, per eV and atom and averaged over about 0.1 eV, is highest (0.57) at the upper end of that range. Within 1.5 eV of the Fermi level it is lowest (0.065) at the lower end of that range."]}, "run_times": {"this_property": ["Our DFT code, r²SCAN+rVV10 single point with density of states (14 atoms, 6×6×6 k-mesh, 11×11×11 k-mesh for the density of states): 60 s on 16 vCPUs (AMD EPYC)."]}}